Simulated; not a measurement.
{"formula": "CdS", "space_group": "F-43m", "property": "sound speeds, the Debye temperature, and rough estimates of the thermal conductivity", "method": {"name": "Christoffel's equation for sound, starting from the crystal as relaxed in BEEF-vdW", "program": "VASP 6.6.1", "run_in": "BEEF-vdW", "by_quantity": ["Debye temperature, longitudinal speed of sound, transverse speed of sound: BEEF-vdW, from the elastic constants"], "in_general": "The elastic constants, from strained cells in the ground state's own method, give the speeds and the Debye temperature. Cahill's model gives the conductivity of a glass, and Slack's formula a rough one for the crystal, with no scattering calculated and the anharmonicity guessed from Poisson's ratio. In our test on 51 measured crystals, with r²SCAN's elastic constants, Slack's was typically off by a factor of 2.6, either way. The ground state's own program gives the stresses. Our own scripts fit the elastic constants to them, and apply the published formulas."}, "structure": {"cell": {"a": 5.967}, "sites": [["Cd", "4a", 0, 0, 0], ["S", "4c", 0.25, 0.25, 0.25]], "relaxed_in": "BEEF-vdW", "starting_structure": "a measured one from the Crystallography Open Database"}, "values": {"longitudinal_sound_speed_of_a_polycrystal_in_km/s": 3.98, "shear_sound_speed_of_a_polycrystal_in_km/s": 1.9, "Debye_mean_of_the_sound_speeds_in_km/s": 2.1, "highest_sound_speed_in_any_direction_in_km/s": 4.25, "lowest_sound_speed_in_any_direction_in_km/s": 1.42, "acoustic_impedance_of_a_polycrystal_in_MRayl": 18.0, "Debye_temperature_from_the_elastic_constants_in_K": 210, "least_lattice_thermal_conductivity_at_300_K_by_Cahill's_model_in_W/(m_K)": 0.46, "lattice_thermal_conductivity_at_300_K_by_Slack's_formula_in_W/(m_K)": 2.7}, "notes_on_the_results": {"notes": ["Sound, from the elastic constants by VASP's BEEF-vdW: in a polycrystal 3.98 km/s lengthwise and 1.90 in shear, from a bulk modulus of 50.0 GPa, a shear modulus of 16.2 GPa and a density of 4.52 g/cm³. Its acoustic impedance is 18.0 MRayl.", "The three waves' speeds in km/s are 3.71, 2.30 and 2.30 along a. Over all directions they range from 1.42 to 4.25.", "Debye temperature: 210 K, from a mean speed of 2.10 km/s, which is over the single crystal's directions and weights the slowest waves most.", "Cahill's model gives 0.46 W/(m K) at 300 K for the conductivity that its lattice would have as a glass, which is roughly the least that it could have.", "Slack's formula gives 2.7 W/(m K) at 300 K, for 2 atoms in the primitive cell and a Grüneisen parameter of 2.16, which is only guessed from Poisson's ratio, 0.35. No scattering of phonons was calculated."]}, "run_times": {"this_calculation": ["The learned potential PET-OMat, finite-difference Hessian to precondition DFT's relaxation, 2 runs (2 atoms): 8 to 9 s each on 4 vCPUs (AMD EPYC).", "VASP, BEEF-vdW relaxation in a fixed cell for the elastic constants, 2 runs (2 atoms, 7×7×7 k-mesh, 2 steps): 29 to 50 s each on 16 vCPUs (AMD EPYC).", "Together these used 22 vCPU-minutes."]}}